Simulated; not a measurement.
{"series": "Knocking atoms off bare Cu(111), then modified (added H: 12 in the cell, or 18.2 per nm²), along the normal", "what_changes": "the kicked atoms", "about": "These values are gathered from the members' own records, and the series may have further members that aren't given here. A pair of members is compared in the methods that have both. The methods disagree on it if two put it in opposite orders, each by more than any stated margin, and it's otherwise too close to tell if one is within that margin. Signs are counted likewise. A percentage is null where the mean size is within the margin. Agreement between methods doesn't show that they're right.", "quantities": [{"quantity": "the least kick that takes it off, in eV", "methods_and_checks": ["Molecular dynamics in r²SCAN in VASP, on few k-points, with each threshold found to within 3%. Where surfaces are compared, each has one site, chosen for its few bonds to the host, and beside a foreign atom if any is. It needn't be the easiest site. A group's atoms all get the same velocity, and the threshold for a recoil of just one of them could be quite different. A sample was searched again in other functionals. Three thresholds in r²SCAN were checked against electron-beam damage. A threshold's largest part is the energy to free an atom, which was checked by 24 elements' cohesive energies, without zero-point or spin–orbit terms. In r²SCAN those are a mean of 0.36 eV (6%) off, and the differences between elements 0.51 eV (25%), of which 94% have the right sign. The three thresholds meet the marks that were set beforehand, but those differences miss theirs, of 20%, so a comparison between elemental solids is rough."], "members": [{"member": "Cu from atom 48, with 12 bonds to Cu and H", "note": "It probably has to squeeze past another atom.", "r²SCAN": 5.6}, {"member": "CuH from atom 48, with 13 bonds to Cu and H", "note": "Cu leaves. It probably has to squeeze past another atom.", "r²SCAN": 5.61}, {"member": "H from atom 60, with 3 bonds to Cu", "r²SCAN": 2.42}]}, {"quantity": "the frozen removal energy, in eV", "methods_and_checks": ["In VASP, on few k-points. The energy to take the kicked atoms far away with every atom frozen, theirs and the slab's, as single points on the r²SCAN structure. The slab and the free atoms are each neutral, and each the lowest that a few starting spins led to. The other methods start from r²SCAN's electronic states, and only rVV10 has long-range dispersion. Nothing relaxes, so it's more than a desorption energy. It can't be measured."], "members": [{"member": "Cu from atom 48, with 12 bonds to Cu and H", "r²SCAN": 5.32, "r²SCAN+rVV10": 5.58, "PBEsol": 5.56, "RPBE": 4.03}, {"member": "CuH from atom 48, with 13 bonds to Cu and H", "r²SCAN": 4.85, "r²SCAN+rVV10": 5.16, "PBEsol": 5.1, "RPBE": 3.36}, {"member": "H from atom 60, with 3 bonds to Cu", "r²SCAN": 2.41, "r²SCAN+rVV10": 2.46, "PBEsol": 2.54, "RPBE": 2.08}], "agreement": {"margin": 0.1, "all methods": {"on_each_member's_sign": {"agree": 3, "disagree": 0}, "on_each_pair's_order": {"agree": 3, "disagree": 0}}, "r²SCAN+rVV10 against r²SCAN": {"on_each_member's_sign": {"agree": 3, "disagree": 0}, "on_each_pair's_order": {"agree": 3, "disagree": 0}, "mean_difference": 0.207, "mean_absolute_difference_as_percent_of_the_mean_size": 4.9, "mean_absolute_difference_in_changes_between_members_as_percent_of_their_mean_size": 8.9}, "PBEsol against r²SCAN": {"on_each_member's_sign": {"agree": 3, "disagree": 0}, "on_each_pair's_order": {"agree": 3, "disagree": 0}, "mean_difference": 0.207, "mean_absolute_difference_as_percent_of_the_mean_size": 4.9, "mean_absolute_difference_in_changes_between_members_as_percent_of_their_mean_size": 4.1}, "RPBE against r²SCAN": {"on_each_member's_sign": {"agree": 3, "disagree": 0}, "on_each_pair's_order": {"agree": 3, "disagree": 0}, "mean_difference": -1.04, "mean_absolute_difference_as_percent_of_the_mean_size": 24.7, "mean_absolute_difference_in_changes_between_members_as_percent_of_their_mean_size": 39.9}}}]}